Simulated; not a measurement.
{"subject": "InAs with Cd on 3.7% of the In sites (6.6×10²⁰ cm⁻³)", "series": ["Dopants on 3.7% of the In sites of InAs (6.6×10²⁰ cm⁻³)", "Cd on In in InAs"], "host": {"name": "InAs", "space_group": "F-43m", "conventional_vectors_ang": {"a": [6.082, 0.0, 0.0], "b": [0.0, 6.082, 0.0], "c": [0.0, 0.0, 6.082]}, "about": "Its lattice was relaxed beforehand in our DFT code, with r²SCAN+rVV10.", "conduction_edge_at": "Γ", "valence_edge_at": "Γ"}, "cell": {"about": "One neutral dopant in a periodic cell with the undoped lattice, so the dopants form an ordered array, all of them substitutional, with no pairs, clusters or compensating defects. It doesn't show whether so much can be dissolved, or how much of it would be active in a real sample. In particular, one neutral dopant can't form a negative DX centre by taking another's electron.", "formula": "In26As27Cd", "nearest_dopants_apart_ang": 12.9, "vectors_ang": [[0.0, 9.123, 9.123], [9.123, 0.0, 9.123], [9.123, 9.123, 0.0]]}, "structure": {"method": "r²SCAN in VASP 6.6.1 (our patched build), on a k-mesh of 3×3×3, through Γ, with our own optimiser. PBEsol first relaxed 6 starts with no symmetry in a cell of 64 atoms: the dopant on its site, with its neighbours moved out or in, with a bond broken in either of two ways, and shaken. r²SCAN then relaxed the lowest few there, each with the symmetry that it nearly had, and the best once more with no symmetry and a bond stretched. The lowest, and up to three others that might be lower at this concentration, were then relaxed in this cell. A form with less symmetry is taken only if it's lower by about 0.03 eV. In r²SCAN, a dopant whose valence differs from the replaced atom's began with a moment, and unless one is given lost it, or was lower without it. A hybrid's own relaxation, which wasn't run, might trap a carrier that this leaves free.", "site": "In site, beside 4 As", "point_group": "-43m", "keeps_the_site's_symmetry": true, "dopant's_move_ang": 0.0, "bonds_ang": ["As 2.618", "As 2.618", "As 2.618", "As 2.618"], "the_replaced_atom's_bonds_ang": ["As 2.634", "As 2.634", "As 2.634", "As 2.634"], "atoms_near_the_dopant_ang": ["Cd 0.000 0.000 0.000", "As 1.512 -1.512 -1.512", "As -1.512 1.512 -1.512", "As -1.512 -1.512 1.512", "As 1.512 1.512 1.512"]}, "lattice_strain": {"method": "r²SCAN in VASP 6.6.1 (our patched build): the doped cell's stress, less the undoped cell's and corrected for the plane waves' cutoff and the forces left on its atoms, over the host's stiffness. This is the strain that would free the cell, to first order, averaged over the dopant's orientations. It includes the free carriers' own effect. The bands below are at the undoped lattice, and the gap's further change is the undoped host's under this strain, in r²SCAN.", "known_error": "Against measured lattices, for 17 dopants in Si, Ge, diamond, GaAs, GaSb and two oxides, the median error in the strain over the dopants' density was 0.25 Å³, or 9%, with every sign right, which passed our check. In those oxides, Nb's in SrTiO₃ was 1% too large, and Sn's in In₂O₃ 37% too small. It has no layered host.", "mean_linear_strain_percent": -0.037, "linear_strain_over_the_dopants'_density_ang3": -0.56, "gap's_further_change_eV": 0.006}, "bands": {"method": "Each method is a self-consistent run in VASP 6.6.1 (our patched build) on the structure above, with a Gaussian smearing of 0.08 eV and no spin–orbit coupling. Our own script unfolds its orbitals by projecting them on the host's Bloch states. A doped cell's band edge is where most of the weight of the host's edge state has gone, so the dopant's own states may lie in the gap beyond it. Where the dopant splits degenerate states, an edge or valley is the mean of those that fold onto one k-point of the cell. Changes are from the same cell with no dopant, and an edge's own shift is against the mean potential at the cores of the host's atoms beyond the dopant's neighbours. A share on an atom is that of the weight within all the atoms' spheres. Carriers count as free where over half of their orbital (or 35%, if that gives a whole number of them) lies on the host's few states nearest the edge, or nearly all on its nearest dozen, and the edge itself holds some. Two filled orbitals that share one such state evenly count as one. The plane waves reach 330 eV, with the PAW files As_GW, Cd_GW and In_d_GW. The undoped host's Fermi surface for that many carriers comes from fine k-meshes of its primitive cell, in the same method, at 0 K, and gives the rigid bands' values. The unfolded band's shift and slope at 4 pairs of k-points then give the values with the dopant, and those with the same carriers in a uniform background in its place. Those points lie away from the array's Bragg planes, on HSE06's surface for the nearest of 0.5, 1, 2 or 3 carriers in the cell. An ordered array also slows an orbital just by mixing in the host's states that it folds nearby, as a random alloy wouldn't. So the slope is divided by that which the same mixture of up to 14 of the nearest would have in the rigid bands. The Fermi level and the edges keep the array's repulsion between those states, except among nearly level ones, whose mean is taken. The optical mass is ne²/ε₀ωp², with ωp unscreened, so a measured plasma edge lies lower by about √ε∞. It has no enhancement by phonons. None of these functionals has the carriers' dynamical screening, which narrows a real doped crystal's gap, and only the hybrid has part of their exchange. The absorption edge is the lowest vertical transition that the carriers don't block, whether or not it's allowed, with no excitons or band tails. The band that holds no carriers is taken to shift as its edge does. The array folds host states near the valence edge onto each other, and the dopant's self-consistent potential mixes them. The scattering potential is the root-mean-square matrix element between those that first become nearly level, about 0.28 eV from the edge and 0.60 Å⁻¹ apart, times the cell's volume. Where a second band is nearly level at the same wavevector, the mean includes the element with it too, which may be zero by symmetry. In the Born approximation the rate of scattering between them goes as its square. It isn't a mobility, and says nothing of scattering between other states. It's left out where the dopant mixes them strongly with further levels.", "known_error": "The masses missed our check against measured plasma energies: for 10 pairs of host and dopant, HSE06's median error was 32%, and the meta-GGAs' 19 to 34%. In HSE06, Mo in In₂O₃ got no mass, and counts as a miss. P in Ge was within 1%, Sn in In₂O₃ about 10% too light, C in GaAs 45% too heavy, and Nb in SrTiO₃ 65% too light. Two labs' masses for Al in ZnO themselves differ by a factor of 1.8. The rise of the absorption edge, or of the Fermi level over the valence edge, missed our check: for 10 donors in oxides and GaN, HSE06's was always above the measured one, by a median of 0.24 eV, or 82%, and the meta-GGAs' by 0.23 to 0.29 eV. It had the right order in 39 of the 41 pairs of one lab's samples that differ by over 0.05 eV. The gap's narrowing by carriers missed our check: for Si in β-Ga₂O₃ and Zn in GaAs, HSE06 gave only about 12% of that inferred from measurements, and the meta-GGAs about 5%. In our tests on F in ZnO and Al in Si, a cutoff of 620 eV with finer grids moved the meta-GGAs' change of gap, Fermi level and mass by at most 1%. For Al in 54 atoms of Si, a finer k-mesh moved HSE06's by 3%, 1% and under 1%. The array's shape matters. For 147 dopants in two shapes of cell, scaled to one concentration, r²SCAN's change of gap differed by a median of 0.012 eV (28% of it), and for one in ten by over 0.04 eV, or more than its own size. Between two shapes of cell, for 120 donors and acceptors in r²SCAN, the dopant's effect on the Fermi level differed by a median of 0.006 eV (2% of its depth), and for one in ten by over 0.04 eV (9%). Its effect on the mass differed by under 4% of the mass for nine in ten. ", "HSE06, a screened hybrid": {"k_mesh": "2×2×2, through Γ", "spin": "It was run without spin.", "outcome": "Each dopant gives 1 free hole to the host's valence band, or 6.6×10²⁰ cm⁻³.", "undoped_gap_eV": 0.394, "gap_change_eV": -0.034, "conduction_edge": {"shift_eV": 0.074, "weight_kept_percent": 99, "on_the_dopant_percent": 1.1}, "valence_edge": {"shift_eV": 0.107, "weight_kept_percent": 96, "on_the_dopant_percent": 2.4}, "free_holes": {"with_the_dopant": {"fermi_level_below_the_valence_edge_eV": 0.215, "fermi_level_below_the_conduction_edge_eV": 0.576, "absorption_edge's_rise_eV": 0.375, "optical_mass_in_electron_masses": 0.449, "unscreened_plasma_energy_eV": 1.42}, "undoped_in_a_uniform_background": {"gap_change_eV": -0.012, "fermi_level_below_the_valence_edge_eV": 0.218, "absorption_edge's_rise_eV": 0.399, "optical_mass_in_electron_masses": 0.446, "unscreened_plasma_energy_eV": 1.43}, "undoped_with_rigid_bands": {"fermi_level_below_the_valence_edge_eV": 0.212, "absorption_edge's_rise_eV": 0.405, "optical_mass_in_electron_masses": 0.449, "unscreened_plasma_energy_eV": 1.42, "states_at_the_fermi_level_per_eV_cm3": 4.8e+21}}, "band_at_the_fermi_surface": {"slope_over_the_undoped_band's": 1.0, "at_each_pair_of_k_points": [1.0, 1.0, 1.0, 1.0], "with_only_the_seven_nearest_put_down_to_the_array": 0.99, "with_the_array's_own_slowing": 0.96, "weight_kept_percent": 95, "on_the_dopant_percent": 2.7, "mostly_in_its_shell": "p", "on_the_replaced_atom_when_undoped_percent": 1.0}, "scattering_potential_for_holes_eV_ang3": 18.0}, "r²SCAN, a meta-GGA": {"k_mesh": "6×6×6, through Γ", "spin": "It was run without spin.", "outcome": "Each dopant gives 1 free hole to the host's valence band, or 6.6×10²⁰ cm⁻³.", "gap_change_eV": -0.012, "conduction_edge": {"shift_eV": 0.072, "weight_kept_percent": 99, "on_the_dopant_percent": 1.1}, "valence_edge": {"shift_eV": 0.084, "weight_kept_percent": 96, "on_the_dopant_percent": 2.6}, "free_holes": {"with_the_dopant": {"fermi_level_below_the_valence_edge_eV": 0.2, "fermi_level_below_the_conduction_edge_eV": 0.316, "absorption_edge's_rise_eV": 0.379, "optical_mass_in_electron_masses": 0.476, "unscreened_plasma_energy_eV": 1.38}, "undoped_in_a_uniform_background": {"gap_change_eV": 0.012, "fermi_level_below_the_valence_edge_eV": 0.203, "absorption_edge's_rise_eV": 0.406, "optical_mass_in_electron_masses": 0.473, "unscreened_plasma_energy_eV": 1.39}, "undoped_with_rigid_bands": {"fermi_level_below_the_valence_edge_eV": 0.203, "absorption_edge's_rise_eV": 0.395, "optical_mass_in_electron_masses": 0.469, "unscreened_plasma_energy_eV": 1.39, "states_at_the_fermi_level_per_eV_cm3": 5e+21}, "rigid_bands'_change_with_spin_orbit_coupling": {"fermi_level's_depth_eV": 0.097, "optical_mass_percent": 25}}, "band_at_the_fermi_surface": {"slope_over_the_undoped_band's": 0.99, "at_each_pair_of_k_points": [0.98, 0.99, 0.99, 0.99], "with_only_the_seven_nearest_put_down_to_the_array": 0.98, "with_the_array's_own_slowing": 0.94, "weight_kept_percent": 94, "on_the_dopant_percent": 3.0, "mostly_in_its_shell": "p", "on_the_replaced_atom_when_undoped_percent": 1.0}, "scattering_potential_for_holes_eV_ang3": 18.0}, "TASK, a meta-GGA made for band gaps": {"k_mesh": "6×6×6, through Γ", "spin": "It was run without spin.", "outcome": "Each dopant gives 1 free hole to the host's valence band, or 6.6×10²⁰ cm⁻³.", "gap_change_eV": -0.014, "conduction_edge": {"shift_eV": 0.078, "weight_kept_percent": 98, "on_the_dopant_percent": 1.2}, "valence_edge": {"shift_eV": 0.092, "weight_kept_percent": 96, "on_the_dopant_percent": 2.7}, "free_holes": {"with_the_dopant": {"fermi_level_below_the_valence_edge_eV": 0.205, "fermi_level_below_the_conduction_edge_eV": 0.846, "absorption_edge's_rise_eV": 0.373, "optical_mass_in_electron_masses": 0.464, "unscreened_plasma_energy_eV": 1.4}, "undoped_in_a_uniform_background": {"gap_change_eV": 0.014, "fermi_level_below_the_valence_edge_eV": 0.209, "absorption_edge's_rise_eV": 0.404, "optical_mass_in_electron_masses": 0.459, "unscreened_plasma_energy_eV": 1.41}, "undoped_with_rigid_bands": {"fermi_level_below_the_valence_edge_eV": 0.21, "absorption_edge's_rise_eV": 0.391, "optical_mass_in_electron_masses": 0.456, "unscreened_plasma_energy_eV": 1.41, "states_at_the_fermi_level_per_eV_cm3": 4.9e+21}}, "band_at_the_fermi_surface": {"slope_over_the_undoped_band's": 0.98, "at_each_pair_of_k_points": [0.98, 0.98, 0.98, 0.98], "with_only_the_seven_nearest_put_down_to_the_array": 0.97, "with_the_array's_own_slowing": 0.94, "weight_kept_percent": 94, "on_the_dopant_percent": 3.1, "mostly_in_its_shell": "d", "on_the_replaced_atom_when_undoped_percent": 0.9}, "scattering_potential_for_holes_eV_ang3": 17.0}, "LAK, a meta-GGA made for gaps and bonding": {"k_mesh": "6×6×6, through Γ", "spin": "It was run without spin.", "outcome": "Each dopant gives 1 free hole to the host's valence band, or 6.6×10²⁰ cm⁻³.", "gap_change_eV": -0.024, "conduction_edge": {"shift_eV": 0.069, "weight_kept_percent": 99, "on_the_dopant_percent": 1.0}, "valence_edge": {"shift_eV": 0.092, "weight_kept_percent": 95, "on_the_dopant_percent": 2.9}, "free_holes": {"with_the_dopant": {"fermi_level_below_the_valence_edge_eV": 0.192, "fermi_level_below_the_conduction_edge_eV": 0.755, "absorption_edge's_rise_eV": 0.341, "optical_mass_in_electron_masses": 0.494, "unscreened_plasma_energy_eV": 1.36}, "undoped_in_a_uniform_background": {"gap_change_eV": 0.005, "fermi_level_below_the_valence_edge_eV": 0.195, "absorption_edge's_rise_eV": 0.374, "optical_mass_in_electron_masses": 0.488, "unscreened_plasma_energy_eV": 1.36}, "undoped_with_rigid_bands": {"fermi_level_below_the_valence_edge_eV": 0.196, "absorption_edge's_rise_eV": 0.369, "optical_mass_in_electron_masses": 0.486, "unscreened_plasma_energy_eV": 1.37, "states_at_the_fermi_level_per_eV_cm3": 5.2e+21}}, "band_at_the_fermi_surface": {"slope_over_the_undoped_band's": 0.98, "at_each_pair_of_k_points": [0.98, 0.99, 0.99, 0.98], "with_only_the_seven_nearest_put_down_to_the_array": 0.97, "with_the_array's_own_slowing": 0.94, "weight_kept_percent": 93, "on_the_dopant_percent": 3.3, "mostly_in_its_shell": "p", "on_the_replaced_atom_when_undoped_percent": 1.0}}}, "run_times": ["PBEsol relaxation of a doped cell in VASP, 6 runs (64 atoms): 191 to 654 s each on 8 vCPUs (AMD EPYC, Intel Xeon).", "r²SCAN relaxation of a doped cell in VASP, 2 runs (64 atoms): 878 to 2,952 s each on 32 vCPUs (AMD EPYC).", "r²SCAN relaxation of a doped cell in VASP (54 atoms): 933 s on 16 vCPUs (AMD EPYC).", "r²SCAN bands of the doped cell in VASP (54 atoms): 2,255 s on 32 vCPUs (Intel Xeon).", "r²SCAN stress of the doped cell in VASP (54 atoms): 1,311 s on 32 vCPUs (AMD EPYC).", "r²SCAN stress of the undoped cell in VASP (54 atoms): 1,851 s on 32 vCPUs (AMD EPYC).", "r²SCAN bands of the undoped cell in VASP (54 atoms): 1,327 s on 32 vCPUs (AMD EPYC).", "r²SCAN bands of the undoped cell with carriers in a uniform background in VASP (54 atoms): 1,191 s on 32 vCPUs (AMD EPYC).", "TASK bands of the doped cell in VASP (54 atoms): 1,098 s on 32 vCPUs (AMD EPYC).", "TASK bands of the undoped cell in VASP (54 atoms): 1,064 s on 32 vCPUs (AMD EPYC).", "TASK bands of the undoped cell with carriers in a uniform background in VASP (54 atoms): 1,314 s on 32 vCPUs (AMD EPYC).", "LAK bands of the doped cell in VASP (54 atoms): 1,340 s on 32 vCPUs (Intel Xeon).", "LAK bands of the undoped cell in VASP (54 atoms): 1,891 s on 32 vCPUs (AMD EPYC).", "LAK bands of the undoped cell with carriers in a uniform background in VASP (54 atoms): 1,279 s on 32 vCPUs (AMD EPYC).", "HSE06 bands of the doped cell in VASP (54 atoms): 9,429 s on 32 vCPUs (AMD EPYC).", "HSE06 bands of the undoped cell in VASP (54 atoms): 9,792 s on 32 vCPUs (AMD EPYC).", "HSE06 bands of the undoped cell with carriers in a uniform background in VASP (54 atoms): 7,519 s on 32 vCPUs (AMD EPYC)."]}